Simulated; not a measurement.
{"formula": "Hg4GeS6", "space_group": "Cc", "property": "spin–orbit splittings at the band edges", "method": {"name": "r²SCAN with spin–orbit coupling", "program": "dft", "known_error": "In our tests on 11 semiconductors with no atom heavier than tellurium, r²SCAN's split-off energies were typically 5% under the measured ones (in Carrier and Wei, arXiv:cond-mat/0403409), while its gaps are usually too narrow, and its spin splittings have had only one test against measurement (Sakano et al., arXiv:1205.3005)."}, "notes": ["The bands, and so the gap, were made self-consistent with spin–orbit coupling, with no atom moved.", "Coordinates of k are in the reciprocal axes of the conventional cell.", "The remaining notes are on the crystal's structure and ground state.", "Without spin–orbit coupling, a narrow gap in r²SCAN+rVV10 of a compound of Sb, Te, Hg or Tl can be too wide as well as too narrow."], "caution": "Some of these results are doubtful; see the notes after them.", "values": {"r²SCAN_gap_without_the_coupling_eV": 0.59, "r²SCAN_gap_with_the_coupling_eV": 0.58, "valence_top_at": "near k = (0, 0.04, 0)", "conduction_bottom_at": "Γ", "valence_spin_splitting_meV": 10, "valence_spin_splitting_coefficient_α_eV_Å": 0.4, "conduction_spin_splitting_meV": 0, "conduction_spin_splitting_coefficient_α_eV_Å": 0.12}, "structure": {"cell": {"a": 12.372, "b": 7.196, "c": 12.381, "beta": 109.43}, "sites": [["Hg", "4a", 0, 0.0618, 0], ["Hg", "4a", 0.1316, 0.3007, 0.3439], ["Hg", "4a", 0.3121, 0.3803, 0.6938], ["Hg", "4a", 0.3328, 0.0965, 0.0068], ["Ge", "4a", 0.0603, 0.2358, 0.755], ["S", "4a", 0.1058, 0.484, 0.6721], ["S", "4a", 0.1358, 0.2797, 0.9417], ["S", "4a", 0.1385, 0.0083, 0.2049], ["S", "4a", 0.319, 0.2522, 0.5052], ["S", "4a", 0.3731, 0.2583, 0.2048], ["S", "4a", 0.4421, 0.2647, 0.8853]], "relaxed_in": "r²SCAN+rVV10", "starting_structure": "a calculated one from the Materials Project"}, "ground_state": {"method": "r²SCAN+rVV10", "program": "dft", "energy_above_hull_meV_per_atom": 18, "magnetic_order": "none"}, "notes_on_the_results": {"notes": ["r²SCAN's gap with the coupling, 0.58 eV, is well under HSE06's with spin–orbit coupling, 1.12, which can make the spin splittings many times too large.", "Without the coupling, neither edge is a threefold level that lies clear of the other bands, so no split-off energy is given.", "Spins at the valence edge: the band's two branches lie 9.7 meV apart. The edge lies 0.036 Å⁻¹ from Γ, where time reversal makes them meet, and 1.5 meV higher than the band there. Near Γ they part by 2αk, with a linear coefficient α of 0.40 eV Å along [1 0 −1], 0.16 along [0 1 0], and next to nothing at right angles to both. The edge's offset is partly in a direction with less splitting, and parts the levels only as 0.014 Å⁻¹ would at the largest α. The spins mix Rashba's pattern with Dresselhaus's. Their component along any one axis makes up at most 85% of their squared length, with each direction of k weighted by its splitting squared. Rashba's pattern makes up 77% of the spins' squared length, with the same weights.", "Spins at the conduction edge: the band's two branches lie within 1 meV of each other. Near Γ they part by 2αk, with a linear coefficient α of 0.12 eV Å roughly along [1 0 −1] and next to nothing across it. The spins keep mostly to one axis, along [0 1 0]. Their component along it makes up 99% of their squared length, with each direction of k weighted by its splitting squared. Rashba's pattern makes up 42% of the spins' squared length, with the same weights."]}, "run_times": {"this_property": ["r²SCAN single point (22 atoms, 24 k-points): 20 s on 4 vCPUs (AMD EPYC).", "r²SCAN single point (22 atoms, 81 k-points): 18 s on 16 vCPUs (AMD EPYC).", "r²SCAN single point with band energies, 2 runs (22 atoms, 63 k-points): 17 s (bands at 5 k-points) and 41 s (bands at 78 k-points) on 16 vCPUs (AMD EPYC).", "r²SCAN+SOC single point with band energies (22 atoms, 32 k-points, with a search for the band edges over many further k-points): 2.5 min on 16 vCPUs (AMD EPYC).", "Together these used 62 vCPU-minutes."]}}